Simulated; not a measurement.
{"formula": "Sc8Ge3PS4", "space_group": "R-3m", "property": "plasma frequency and Fermi velocity", "method": {"name": "r²SCAN", "program": "The DFT code and BoltzTraP2 26.3.1", "known_error": "In our tests on 28 metals, its plasma frequencies missed the measured ones by 13% in the median and were mostly too high, most of all in the magnets Fe and FeSn, at 1.7 and 2.6 times the measured."}, "notes": ["BoltzTraP2 interpolated the bands from 85 irreducible k-points. The sums over the Fermi surface are at 300 K, without spin–orbit coupling. The plasma frequency is Drude's, unscreened. All electrons are taken to have one mean free path λ, which isn't calculated. Correlations that make electrons heavier are left out."], "values": {"plasma_frequency_eV": 3.07, "rms_fermi_velocity_1e5_m_per_s": 5.85, "resistivity_times_mean_free_path_1e-16_ohm_m2": 31.4, "lowest_plasma_frequency_eV": 3.04, "highest_plasma_frequency_eV": 3.08, "resistivity_times_mean_free_path_along_best_axis_1e-16_ohm_m2": 30.6, "resistivity_times_mean_free_path_along_worst_axis_1e-16_ohm_m2": 33.0}, "structure": {"cell": {"a": 7.556, "c": 18.647}, "sites": [["Sc", "6c", 0, 0, 0.2501], ["Sc", "18h", 0.1659, 0.8341, 0.5816], ["Ge", "9d", 0.5, 0, 0.5], ["P", "3b", 0, 0, 0.5], ["S", "3a", 0, 0, 0], ["S", "9e", 0.5, 0, 0]], "relaxed_in": "r²SCAN", "starting_structure": "a calculated one from the Alexandria database"}, "ground_state": {"method": "r²SCAN", "program": "dft", "energy_above_hull_meV_per_atom": 13, "magnetic_order": "none"}, "notes_on_the_results": {"notes": ["The plasma frequency is 3.08 eV in the ab plane and 3.04 along c, with a root mean square of 3.07. On their own k-mesh, these sums have 0.20 states per eV and atom at the Fermi level.", "The resistivity times λ is 30.6 × 10⁻¹⁶ Ω m² in the ab plane and 33.0 along c, with a harmonic mean of 31.4."]}, "run_times": {"this_property": ["r²SCAN single point with band energies, 3 runs (16 atoms, 196 k-points): from 10 s (bands at 32 k-points) to 38 s (bands at 320 k-points) on 16 vCPUs (AMD EPYC), summing to 61 s.", "BoltzTraP2, band interpolation and Boltzmann transport, 2 runs (16 atoms): 3 s (4 bands, 32 irreducible k-points) and 4 s (6 bands, 85 irreducible k-points) on 4 vCPUs (AMD EPYC).", "Together these used 17 vCPU-minutes."]}}